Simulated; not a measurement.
{"material": "P6₃/mcm Ti₅Si₃(10-10) on Fd-3m HfW₂(110)", "family": "joints between two conductors", "design": {"substrate": "HfW2", "film": "Ti5Si3", "fit": 1}, "method": "One abrupt interface between two stoichiometric slabs in vacuum, at 0 K, with the film strained to the substrate. Indices are on the axes of each space group's standard setting. Each crystal was relaxed beforehand in r²SCAN+rVV10 in VASP. The learned potential PET-MAD ranked its faces and endings, and with D3 chose the arrangement, and but for magnetic metals and some other magnets set the film's thinning and inner displacements and each slab's far face, which DFT holds as they are. r²SCAN+rVV10 in our DFT code (PAW, 480 eV, dipole correction) relaxed up to 6 Å on each side of the interface, and the same atoms of each slab alone, for up to three pairs of endings. The values are those of the pair with the highest work of separation less the cost of its two cuts, which is the potential's less what the bare slabs gain in DFT.", "check_against_measurements": {"summary": "The works were compared with published values for 30 pairs. The 6 pairs of solid elements, whose values rest on estimated surface energies, were 0.27 J/m² off (root mean square), but the 24 of a metal on a carbide, nitride or boride, mostly measured as liquid drops and then raised by 28% (the median by which the solid metals' calculated surface energies exceed their liquids' measured surface tensions), were 1.3 J/m² too high on average, and their differences hardly beat predicting none (1.15 against 1.26 J/m²). The work functions of 41 faces, nearly all of elements, were 0.31 eV off, and 0.11 eV too low on average. Works between other compounds, and the distance, are unchecked. About a fifth of the library was added after this comparison: most of its magnets, ordered alloys and semimetals, every crystal of over 24 atoms, and those with Pr, Nd or a noble gas.", "properties": {"work of separation": {"bar": "missed, with an error in a change of 1.18 J/m², against a bar of 0.45 and 1.44 for predicting no change", "least_change_taken_as_resolved": "1.45 J/m²"}, "contact potential": {"bar": "missed, with an error in a change of 0.41 eV, against a bar of 0.30 and 0.82 for predicting no change", "least_change_taken_as_resolved": "0.45 eV"}}}, "warnings": ["Nothing tests how far the two crystals would react in time, or whether this interface could be grown. Other faces, endings or oxygen contents can give very different values."], "substrate": {"formula": "HfW2", "space_group": "Fd-3m", "lattice_lengths_A": [7.558, 7.558, 7.558], "face": "(110)", "cells_in_the_ending": 1, "outer_planes_before_relaxing": "W₂, Hf₂W₂ at 1.3 Å, W₂ at 2.7 Å", "on_the_relaxed_bare_face": "each element's outermost atom lies at a depth of 0.0 Å for W and 1.2 Å for Hf", "bare_work_function_eV": 3.71}, "film": {"formula": "Ti5Si3", "space_group": "P6_3/mcm", "lattice_lengths_A": [7.44, 7.44, 5.104], "face": "(10-10)", "cells_in_the_ending": 1, "outer_planes_before_relaxing": "Ti₂, Ti₂ at 0.5 Å, Si₂ at 0.9 Å, Si₂ at 2.3 Å", "on_the_relaxed_bare_face": "each element's outermost atom lies at a depth of 0.0 Å for Ti and 0.3 Å for Si", "note": "The lattice lengths are the unstrained crystal's, and the bare levels the strained film's.", "bare_work_function_eV": 3.73}, "fit": "1 cell of Ti₅Si₃(10-10) on 1 of HfW₂(110), with [0001] along [1-10], in 40.4 Å² and 62 atoms; the film is strained by +4.7% and +1.6% in the plane and −1.5% along its normal", "values": {"work_of_separation_J_per_m2": 5.84, "shortest_distance_across_A": 2.41, "contact_potential_eV": 0.02}, "standard_errors": {}, "definitions": {"work_of_separation_J_per_m2": "The energy to part the interface into two relaxed slabs, with the film still strained.", "shortest_distance_across_A": "The shortest distance between an atom of the substrate and one of the film.", "contact_potential_eV": "The film's work function less the substrate's, on the bare faces that join."}, "search": ["the learned potential PET-MAD, with D3's dispersion, relaxed 72 placings of 9 pairs of endings, and has a work of separation of 6.04 J/m² for this one", "HfW₂ ends, before relaxing and in one cell of its face, in W₂, Hf₂W₂ at 1.3 Å, W₂ at 2.7 Å", "Ti₅Si₃ ends, before relaxing and in one cell of its face, in Ti₂, Ti₂ at 0.5 Å, Si₂ at 0.9 Å, Si₂ at 2.3 Å"], "other_endings": ["in the same DFT with HfW₂ ending in Hf₂W₂, W₂ at 1.3 Å, Hf₂W₂ at 2.7 Å and Ti₅Si₃ ending in Ti₂Si₂, Ti₂ at 1.6 Å, Ti₂ at 2.1 Å, Si₂ at 2.5 Å, which ranks 0.58 J/m² behind: contact potential −0.22 eV and work of separation 5.29 J/m², with a bare work function of 4.22 eV for HfW₂, a bare work function of 4.00 eV for Ti₅Si₃ and Si–W nearest across (its joined cell's furthest atom, of Si, moved 0.14 Å)", "in the same DFT with Ti₅Si₃ ending in Ti₂Si₂, Ti₂ at 1.6 Å, Ti₂ at 2.1 Å, Si₂ at 2.5 Å, which ranks 0.80 J/m² behind: contact potential +0.29 eV and work of separation 5.08 J/m², with a bare work function of 4.00 eV for Ti₅Si₃ and Si–W nearest across (its joined cell's furthest atom, of Si, moved 2.14 Å; less sure, for a rearranged joined cell)"], "bonding": "shortest distance across 2.41 Å (Si–W, the film's atom first); contacts within 1.17 times their covalent radii and 0.7 Å of both atoms' shortest: Si–W 5.0 per nm² at 2.41 Å, Ti–W 24.8 per nm² at 2.83–3.07 Å, Ti–Hf 14.9 per nm² at 3.14–3.33 Å", "structure": {"cell_A": [[5.344, 0.0, 0.0], [0.0, 7.558, 0.0], [0.0, 0.0, 38.4]], "symbols": "Hf Hf W W W W Hf Hf W W W W Hf Hf W W W W Hf Hf W W W W Hf Hf W W W W Ti Ti Si Si Ti Ti Ti Ti Si Si Si Si Ti Ti Ti Ti Ti Ti Si Si Ti Ti Ti Ti Si Si Si Si Ti Ti Ti Ti", "substrate_atoms": 30, "positions_from_the_learned_potential_A": [[0.0, 1.95, 7.18], [2.67, 7.5, 7.18], [4.01, 4.73, 7.1], [1.34, 4.72, 7.1], [2.68, 2.83, 8.26], [0.0, 6.62, 8.26], [2.67, 5.63, 9.66], [0.0, 3.81, 9.66], [1.34, 0.94, 9.65], [4.01, 0.94, 9.65], [0.0, 6.62, 11.02], [2.67, 2.83, 11.02], [0.0, 1.89, 12.34], [2.67, 0.0, 12.34], [4.01, 4.72, 12.34], [1.34, 4.72, 12.34], [2.67, 2.83, 13.68], [0.0, 6.61, 13.68], [2.67, 5.68, 15.01], [5.34, 3.77, 15.01], [1.33, 0.95, 15.01], [4.01, 0.94, 15.01], [5.34, 6.62, 16.35], [2.67, 2.83, 16.34], [5.34, 1.89, 17.73], [2.67, 0.0, 17.74], [4.01, 4.72, 17.69], [1.34, 4.73, 17.68], [2.67, 2.8, 18.96], [5.34, 6.66, 18.96], [2.68, 2.6, 31.25], [5.34, 6.86, 31.25], [2.67, 0.05, 31.3], [0.01, 1.86, 31.3], [2.68, 5.67, 29.72], [0.0, 3.79, 29.72], [4.01, 0.95, 29.19], [1.34, 0.95, 29.19], [0.0, 6.21, 28.85], [2.67, 3.25, 28.85], [2.68, 7.01, 27.47], [0.0, 2.44, 27.46], [4.01, 4.73, 27.1], [1.34, 4.73, 27.1], [0.0, 0.03, 26.57], [2.67, 1.87, 26.57], [2.67, 6.57, 24.98], [5.34, 2.89, 24.98], [2.67, 3.88, 25.01], [0.0, 5.57, 25.01], [2.67, 1.83, 23.5], [5.34, 0.07, 23.5], [4.01, 4.73, 22.94], [1.34, 4.73, 22.94], [5.34, 2.43, 22.47], [2.67, 7.03, 22.47], [2.68, 3.21, 21.33], [0.01, 6.25, 21.33], [4.01, 0.95, 20.62], [1.34, 0.95, 20.62], [5.34, 3.85, 20.22], [2.67, 5.61, 20.22]], "relaxed_positions_A": [[0.0, 1.95, 7.18], [2.67, 7.5, 7.18], [4.01, 4.73, 7.1], [1.34, 4.72, 7.1], [2.68, 2.83, 8.26], [0.0, 6.62, 8.26], [2.67, 5.63, 9.66], [0.0, 3.81, 9.66], [1.34, 0.94, 9.65], [4.01, 0.94, 9.65], [0.0, 6.62, 11.02], [2.67, 2.83, 11.02], [0.0, 1.89, 12.34], [2.67, 0.0, 12.34], [4.01, 4.72, 12.34], [1.34, 4.72, 12.34], [2.67, 2.83, 13.68], [0.0, 6.61, 13.68], [2.67, 5.67, 15.02], [5.34, 3.78, 15.02], [1.34, 0.95, 15.02], [4.01, 0.95, 15.02], [5.34, 6.62, 16.35], [2.67, 2.83, 16.35], [5.34, 1.89, 17.74], [2.67, -0.0, 17.74], [4.01, 4.72, 17.68], [1.34, 4.72, 17.68], [2.67, 2.81, 18.98], [5.34, 6.64, 18.98], [2.67, 2.6, 31.34], [5.34, 6.86, 31.34], [2.67, 0.05, 31.39], [0.01, 1.86, 31.39], [2.67, 5.67, 29.81], [0.0, 3.79, 29.81], [4.01, 0.95, 29.29], [1.34, 0.95, 29.28], [-0.0, 6.21, 28.94], [2.67, 3.24, 28.94], [2.68, 7.01, 27.56], [0.0, 2.44, 27.56], [4.01, 4.73, 27.2], [1.34, 4.73, 27.2], [0.0, 0.03, 26.66], [2.67, 1.87, 26.67], [2.67, 6.57, 25.05], [5.35, 2.89, 25.05], [2.67, 3.88, 25.09], [0.0, 5.57, 25.09], [2.67, 1.85, 23.55], [5.34, 0.04, 23.54], [4.01, 4.73, 23.0], [1.34, 4.72, 23.0], [5.34, 2.42, 22.52], [2.67, 7.03, 22.52], [2.68, 3.23, 21.35], [0.0, 6.22, 21.35], [4.01, 0.94, 20.63], [1.34, 0.95, 20.63], [5.34, 3.83, 20.21], [2.67, 5.62, 20.21]], "largest_force_eV_per_A": 0.009}, "run_times": ["structure search with the learned potential PET-MAD and D3 (62 atoms): 224 s on 16 vCPUs (AMD EPYC).", "r²SCAN+rVV10 relaxation of a slab in our DFT code, 7 runs (30 to 62 atoms): 40 to 161 s each on 16 vCPUs (AMD EPYC).", "r²SCAN+rVV10 single point of a slab in our DFT code, 7 runs (30 to 62 atoms): 22 to 144 s each on 16 vCPUs (AMD EPYC, Intel Xeon)."]}